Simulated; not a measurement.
{"formula": "Pu2Ni2Sn", "space_group": "P4/mbm", "property": "a calculation that gave no result", "of": {"calculation": "a vacancy", "settings": {"element": "Pu"}}, "method": {"name": "a vacancy, for the crystal as relaxed in r²SCAN", "program": "dft"}, "notes": ["The remaining notes are on the crystal's structure and ground state.", "A partly filled 5f shell has several states in r²SCAN, and a calculation can end in one that is up to 0.1 eV per atom above the lowest, with another gap and another ranking of the magnetic orders. In our tests, r²SCAN's volumes for metals with moments on plutonium ran from 6% too small to 10% too large.", "The ground state's moments on plutonium are the spins alone, without the orbital moments that spin–orbit coupling brings. The real moments on plutonium, and their order, may be quite different, and in many such metals they vanish.", "DFT can miss strong correlation in the 5f bands of plutonium, so the real states at the Fermi level may be quite different.", "r²SCAN can give a metal moments that are too large, or that the real one lacks, and can choose the wrong order."], "caution": "The crystal's structure or ground state is in some doubt; see the notes after the results.", "structure": {"cell": {"a": 7.341, "c": 3.679}, "sites": [["Pu", "4g", 0.1785, 0.6785, 0], ["Ni", "4h", 0.3787, 0.8787, 0.5], ["Sn", "2b", 0, 0, 0.5]], "relaxed_in": "r²SCAN", "starting_structure": "a calculated one from the Materials Project"}, "ground_state": {"method": "r²SCAN", "program": "dft", "energy_above_hull_meV_per_atom": 33, "magnetic_order": "antiferromagnetic"}, "notes_on_the_results": {"notes": ["The calculation didn't finish.", "The remaining notes are on the crystal's structure and ground state.", "Learned potentials relaxed some other structures of this formula and put them higher, and DFT didn't calculate them, so one may still be lower.", "In its magnetic order, a distortion shifts atoms by up to 0.03 Å, which is averaged out in the structure that is given."]}, "run_times": {"this_calculation": ["The learned potential PET-OMat, relaxations of a supercell with a vacancy (59 atoms, 1 defect position): 25 s on 16 vCPUs (Intel Xeon).", "r²SCAN relaxation in a fixed cell, with its SCF unconverged (59 atoms, 16 k-points, spin-polarised): 26 min on 16 vCPUs (AMD EPYC).", "r²SCAN relaxation in a fixed cell, unfinished (59 atoms, 16 k-points, spin-polarised): 5.0 h on 32 vCPUs (AMD EPYC).", "r²SCAN single point (20 atoms, 384 k-points, spin-polarised): 4.0 min on 16 vCPUs (Intel Xeon).", "r²SCAN single point (20 atoms, 48 k-points, spin-polarised): 1.9 min on 4 vCPUs (AMD EPYC).", "Together these used 168 vCPU-hours."]}}